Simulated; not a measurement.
{"formula": "CoP2", "space_group": "P2_1/c", "property": "point defect", "of": {"defect": "Se on P's site", "site": ["P", "4e", 0.3424, 0.6262, 0.1327]}, "method": {"name": "r²SCAN supercell at one k-point, searched from several starting structures in PBEsol, corrected for its size, and set against HSE06's band edges", "program": "VASP 6.6.1, with our DFT code for the band edges and the permittivity, and pydefect 0.10.1 for the correction"}, "notes": ["Charges from +1 to −1 were calculated, in a supercell of 72 atoms whose images lie 10.2 Å apart. There, at one mean-value k-point, away from Γ, VASP relaxed eleven defect structures with PBEsol, and then, with r²SCAN, the best at each charge that the defect held. A relaxation stops, often at its first step in the second functional, once it is predicted to gain under 4 meV more in the first or 8 meV in the second, and that gain is counted. One that runs out of steps may have up to 50 meV left. The size correction (after Kumagai and Oba) uses a static permittivity of 27 to 34 by axis. Of two sites it is on the one that is lowest at a charge of +1, by 0.24 eV in PBEsol. Its other charges were started only there, and on another site its levels may differ.", "Aligned by the mean electrostatic potential, HSE06's valence-band top lies 0.35 eV below r²SCAN's, and its conduction-band bottom 0.12 eV below r²SCAN's, whose gap is 0.54 eV with the supercell's settings. Unless it is said below, a deep level stays put while those edges move, so its depth changes by that edge's shift.", "Only the nearest neighbours are listed, so longer bonds may be left out. HSE06 may make the gap of a non-magnetic compound of Co far too wide, as it does pyrite's by over 1 eV, so levels may lie nearer one edge or both than is given. The edges' error also passes into the formation energies of charged states, and of those with a shallow or localised carrier."], "caution": "Some of these results are doubtful; see the notes after them.", "structure": {"cell": {"a": 5.519, "b": 5.523, "c": 5.586, "beta": 114.34}, "sites": [["Co", "4e", 0.2279, 0.0019, 0.2123], ["P", "4e", 0.1607, 0.1279, 0.8187], ["P", "4e", 0.3424, 0.6262, 0.1327]], "relaxed_in": "r²SCAN", "starting_structure": "a measured one from the Crystallography Open Database"}, "values": {"host_band_gap_eV": 0.77, "stable_charges": [1, 0], "transition_levels": [{"charges": "+1/0", "above_valence_band_eV": 0.75, "below_conduction_band_eV": 0.02, "kind": "shallow donor"}], "formation_energy_with_fermi_level_at_valence_band_top_eV": {"+1": -0.21, "0": 0.54}, "formation_energy_with_fermi_level_in_mid_gap_eV": 0.17, "growth_for_these_energies": {"favours_the_defect": "most", "chemical_potentials_from_elements_at_0_K_eV": {"Se": -0.36, "P": -0.49}, "in_equilibrium_with": ["solid CoPSe from the Materials Project"]}}, "ground_state": {"method": "r²SCAN", "program": "our DFT code", "energy_above_hull_meV_per_atom": 0, "magnetic_order": "none"}, "notes_on_the_results": {"notes": ["The level (+1/0) is shallow: no deeper state of its electron was found by a search that began in PBEsol, and a hydrogen-like model with a calculated band mass of 1 free-electron masses binds it by roughly 0.017 eV.", "At a charge of +1, it has 3 Co at 2.31 Å and 1 P at 2.33 Å, where P had 1 P at 2.22 Å and 3 Co at 2.27 Å.", "This method can miss carriers that trap themselves on low-spin Co in its oxides, so it may miss one on Co here, and a shallow level may in truth be deep. At a charge of −1 the extra electrons spread widely from each of the search's usual starting structures that settled in PBEsol, whose conduction band lies too low. So four distorted starting structures were relaxed again at a k-point where that band lies 0.16 eV higher. None gave a settled structure with those electrons localised in the gap. A DX centre isn't ruled out.", "With the Fermi level less than 0.21 eV above the valence-band top its energy is below zero, so it would form until it had pushed the Fermi level back.", "The remaining notes are on the crystal's structure and ground state.", "Learned potentials relaxed some other structures of this formula and put them higher, and DFT didn't calculate them, so one may still be lower.", "At its size, the gap in r²SCAN is typically 20 to 40% too narrow, by our tests, and can be under half the real one."], "on_the_method": {"known_error": "Twenty donors' levels were 0.15 eV from measured ones on average, but the seven deeper than 0.1 eV were 0.4 off and the worst 1.4; formation energies were 0.5 eV off for Schottky and Frenkel pairs, nearly all in halides, and a like calculation of neutral oxygen vacancies was 0.8 eV off."}}, "run_times": {"this_property": ["Our DFT code, r²SCAN single point (12 atoms, 60 k-points): 7 s on 4 vCPUs (AMD EPYC).", "Our DFT code, HSE06 single point with band energies (12 atoms, 90 k-points, bands at 9 k-points): 2.9 min on 16 vCPUs (AMD EPYC).", "Our DFT code, r²SCAN single point with band energies (12 atoms, 144 k-points, bands at 4 k-points): 14 s on 4 vCPUs (AMD EPYC).", "Our DFT code, r²SCAN DFPT Γ-point phonons, permittivity and Born charges with their ground state (12 atoms, 252 k-points, further k-points of its own for the field's response): 74 s on 16 vCPUs (AMD EPYC).", "pydefect, finite-size charge corrections, 10 runs: 2 to 3 s each on 4 vCPUs, summing to 27 s.", "Its runs, timed or not, include those on the perfect crystal, and any on an element, but not those behind its hull of competing phases."]}}